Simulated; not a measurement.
{"formula": "FeSbS", "space_group": "P2_1/c", "property": "point defect", "of": {"defect": "As on S's site"}, "method": {"name": "HSE06 supercell at one k-point, with the atoms held where r²SCAN left them after a search in PBEsol, and corrected for its size", "program": "VASP 6.6.1, with our DFT code for the band gap and the permittivities, and pydefect 0.10.1 for the correction", "known_error": "Only two deep acceptors' levels were checked, which were 0.06 and 0.13 eV deeper than measured."}, "notes": ["Charges from +1 to −1 were calculated, in a supercell of 72 atoms whose images lie 11.2 Å apart. There, at one mean-value k-point, away from Γ, VASP relaxed eight defect structures with PBEsol, and then, with r²SCAN, the best at each charge that the defect held. A relaxation stops, often at its first step in the second functional, once it is predicted to gain under 4 meV more in the first or 8 meV in the second, and that gain is counted. One that runs out of steps may have up to 50 meV left. The size correction (after Kumagai and Oba) uses a static permittivity of 33 to 35 by axis.", "HSE06 may make the gap of a non-magnetic compound of Fe far too wide, as it does pyrite's by over 1 eV, so levels may lie nearer one edge or both than is given."], "caution": "Some of these results are doubtful; see the notes after them.", "structure": {"cell": {"a": 6.018, "b": 5.908, "c": 5.996, "beta": 112.19}, "sites": [["Fe", "4e", 0.1986, 0.0169, 0.1972], ["Sb", "4e", 0.3527, 0.6319, 0.1305], ["S", "4e", 0.1415, 0.137, 0.8288]], "relaxed_in": "r²SCAN", "starting_structure": "a measured one from the Crystallography Open Database"}, "values": {"host_band_gap_eV": 1.31, "stable_charges": null, "transition_levels": null}, "ground_state": {"method": "r²SCAN", "program": "our DFT code", "energy_above_hull_meV_per_atom": 114, "magnetic_order": "none"}, "notes_on_the_results": {"notes": ["VASP then ran HSE06 on two of the defect's structures and on the perfect cell, with the atoms held. Those are the states that were stable in r²SCAN or might become so, and the hybrid hasn't tested any other charge. The valence-band top is the perfect cell's highest level, moved by r²SCAN's step from its k-point to the true top, and the gap of 1.3 eV is HSE06's by our DFT code. These values leave out spin–orbit coupling, which hardly changes the ground state's gap.", "The defect seems to be neutral at every Fermi level, with no level found in the gap. No positive state was found to be stable in the gap. No negative state was found to be stable in the gap.", "Counting from the valence-band top, the study from r²SCAN's energies, in the same gap, has (0/−1) at 0.60 eV.", "At a charge of 0, with one unpaired electron, it has 3 Fe at 2.29 to 2.35 Å and 1 Sb at 2.61 Å, where S had 3 Fe at 2.19 to 2.26 Å and 1 Sb at 2.59 Å.", "At a charge of 0, HSE06 leaves a force of 1.2 eV/Å, net of any in the perfect cell, on an atom, so that state might gain up to some tenths of an eV by relaxing.", "At a charge of 0 the host's own atoms have taken moments in the hybrid, which the runs without spin lack. That can make it far too stable, so these levels and energies can't be trusted.", "In our runs such a defect very seldom keeps an odd electron at every Fermi level, so another stable charge and its level may well have been missed. Only the nearest neighbours are listed, so longer bonds may be left out.", "The remaining notes are on the crystal's structure and ground state.", "Without spin–orbit coupling, a narrow gap in r²SCAN of a compound of Sb, Te, Hg or Tl can be too wide as well as too narrow."]}, "run_times": {"this_property": ["Our DFT code, r²SCAN single point (12 atoms, 48 k-points): 9 s on 4 vCPUs (AMD EPYC).", "Our DFT code, HSE06 single point with band energies (12 atoms, 80 k-points, bands at 4 k-points): 2.6 min on 16 vCPUs (AMD EPYC).", "Our DFT code, HSE06 single point (12 atoms, 80 k-points): 82 s on 16 vCPUs (AMD EPYC).", "Our DFT code, r²SCAN single point with band energies (12 atoms, 96 k-points, bands at 4 k-points): 12 s on 4 vCPUs (AMD EPYC).", "Our DFT code, r²SCAN DFPT Γ-point phonons, permittivity and Born charges with their ground state (12 atoms, 120 k-points, further k-points of its own for the field's response): 58 s on 16 vCPUs (AMD EPYC).", "pydefect, finite-size charge corrections, 8 runs: 2 to 4 s each on 4 vCPUs (AMD EPYC), summing to 27 s.", "Its runs, timed or not, include those on the perfect crystal, and the semilocal search for the defect's structures."]}}